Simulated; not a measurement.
{"formula": "C8H10Br2MnN4O2", "space_group": "C2/c", "property": "dielectric response", "method": {"name": "r²SCAN+rVV10 finite displacements for the vibrations and the Born charges, by forces and Berry phases, and HSE06 perturbation theory for the electronic permittivity, at 0 K, in its magnetic order", "program": "dft", "known_error": "In our tests of this method on magnetic insulators in which HSE06 gave a value, most of them with a U, the electronic permittivity was typically 5% from the measured one (12 crystals, whose mean errors reached 10%), and the static one typically 7% (15, many measured at room temperature, whose mean errors reached 21%), but no tested crystal was molecular or hydrogen-bonded or was made of layers or chains."}, "notes": ["Perturbation theory here doesn't take r²SCAN with spin, so the electronic permittivity is HSE06's, on the same structure.", "Harmonic stretches of bonds to H lie several per cent above the real ones.", "Any group that turns in the real crystal, and would add to the static permittivity, is held here in one orientation.", "The indices and the reflectance, at normal incidence, hold well below the gap and above the vibrations, and the polarisability is by Clausius and Mossotti's relation. A single permittivity is a mean over directions, and the single index and the reflectance follow from the mean electronic permittivity. The principal indices are listed lowest first, and the birefringence is their spread.", "Tensors have x along a and y in the plane of a and b, and a Born tensor is that of the atom at its site's listed position, with a row for each direction of the field. An element's sites are numbered in the structure's order.", "The listed frequencies are harmonic, at Γ and transverse, with each degenerate set given once. Stability away from Γ wasn't calculated.", "The remaining notes are on the crystal's structure and ground state.", "Without a U, the gap in r²SCAN+rVV10 of a compound with moments on an open d shell can be several times too narrow.", "r²SCAN+rVV10 can choose the wrong magnetic order, or give one to a crystal that really has none."], "caution": "Some of these results are doubtful; see the notes after them.", "structure": {"cell": {"a": 17.732, "b": 8.111, "c": 10.029, "beta": 123.63}, "sites": [["Mn", "4e", 0, 0.2083, 0.25], ["C", "8f", 0.044, 0.0356, 0.0242], ["C", "8f", 0.1607, 0.209, 0.1869], ["C", "8f", 0.1618, 0.0445, 0.9936], ["C", "8f", 0.2051, 0.1594, 0.1155], ["O", "8f", 0.0779, 0.2575, 0.7104], ["N", "8f", 0.0807, 0.0167, 0.4469], ["N", "8f", 0.0805, 0.146, 0.143], ["H", "8f", 0.0742, 0.3382, 0.7781], ["H", "8f", 0.0806, 0.3246, 0.6327], ["H", "8f", 0.1892, 0.2994, 0.2826], ["H", "8f", 0.1924, -0.0006, 0.9324], ["H", "8f", 0.2286, 0.2924, 0.8453], ["Br", "8f", 0.1172, 0.4244, 0.4526]], "relaxed_in": "r²SCAN+rVV10", "starting_structure": "a measured one from the Crystallography Open Database"}, "values": {"static_permittivity": 4.98, "electronic_permittivity": 3.04, "ionic_permittivity": 1.94, "refractive_index": 1.74, "principal_refractive_indices": [1.696, 1.711, 1.818], "birefringence": 0.121, "reflectance_below_the_gap": 0.073, "electronic_polarisability_Å3_per_formula_unit": 29.0, "static_permittivity_tensor": [[5.64, 0, 0.06], [0, 4.19, 0], [0.06, 0, 5.11]], "electronic_permittivity_tensor": [[3.3, 0, 0.03], [0, 2.88, 0], [0.03, 0, 2.93]], "born_charges_e": [{"site": "Mn", "mean": 2.25, "tensor": [[1.86, 0, 0.01], [0, 2.42, 0], [-0.08, 0, 2.48]]}, {"site": "C1", "mean": 0.72, "tensor": [[0.89, 0.07, 0.05], [0.18, 0.61, 0.03], [0.08, 0.07, 0.66]]}, {"site": "C2", "mean": 0.47, "tensor": [[0.55, 0.27, 0.23], [-0.13, 0.46, 0.17], [-0.24, 0.14, 0.4]]}, {"site": "C3", "mean": 0.45, "tensor": [[0.6, -0.1, -0.36], [0.3, 0.32, 0.15], [0.12, 0.21, 0.44]]}, {"site": "C4", "mean": -0.32, "tensor": [[-0.29, 0.19, 0.23], [0.15, -0.26, -0.28], [0.2, -0.31, -0.42]]}, {"site": "O", "mean": -1.1, "tensor": [[-1.15, -0.12, 0.15], [0.05, -0.89, -0.25], [0.18, -0.07, -1.25]]}, {"site": "N1", "mean": -0.84, "tensor": [[-1.17, -0.01, 0.18], [0.24, -0.69, 0.24], [-0.13, 0.27, -0.66]]}, {"site": "N2", "mean": -0.85, "tensor": [[-1.08, -0.23, -0.18], [-0.04, -0.71, -0.28], [0.14, -0.32, -0.75]]}, {"site": "H1", "mean": 0.48, "tensor": [[0.36, -0.07, -0.09], [-0.13, 0.57, 0.26], [-0.05, 0.21, 0.5]]}, {"site": "H2", "mean": 0.51, "tensor": [[0.64, 0.13, -0.23], [0.11, 0.26, -0.01], [-0.36, -0.16, 0.63]]}, {"site": "H3", "mean": 0.14, "tensor": [[0.23, -0.05, -0.08], [-0.05, 0.09, -0.01], [-0.05, -0.01, 0.11]]}, {"site": "H4", "mean": 0.14, "tensor": [[0.14, 0.04, 0.11], [-0.04, 0.12, -0.03], [0.07, 0.02, 0.15]]}, {"site": "H5", "mean": 0.24, "tensor": [[0.37, 0.05, 0.1], [0.01, 0.14, -0.02], [0.12, -0.03, 0.22]]}, {"site": "Br", "mean": -1.17, "tensor": [[-1.0, -0.24, -0.13], [-0.2, -1.24, -0.3], [-0.03, -0.07, -1.26]]}], "infrared_active_frequencies_cm-1": [55, 56, 72, 76, 92, 96, 98, 100, 113, 126, 142, 143, 147, 156, 163, 172, 182, 187, 194, 196, 204, 211, 257, 261, 314, 385, 405, 418, 419, 425, 431, 535, 541, 594, 681, 684, 698, 702, 770, 771, 855, 860, 1004, 1007, 1032, 1034, 1039, 1039, 1088, 1090, 1142, 1143, 1167, 1175, 1269, 1278, 1315, 1317, 1438, 1438, 1463, 1464, 1596, 1597, 1605, 1607, 1626, 1635, 3160, 3160, 3170, 3171, 3187, 3187, 3577, 3580, 3640, 3657], "permittivity_that_each_adds": [0.17, 0.0, 0.07, 0.37, 0.06, 0.06, 0.08, 0.05, 0.05, 0.01, 0.03, 0.1, 0.13, 0.0, 0.06, 0.01, 0.02, 0.01, 0.08, 0.07, 0.02, 0.0, 0.08, 0.02, 0.12, 0.0, 0.06, 0.01, 0.0, 0.0, 0.03, 0.0, 0.08, 0.0, 0.01, 0.0, 0.0, 0.0, 0.01, 0.01, 0.0, 0.0, 0.0, 0.0, 0.0, 0.0, 0.0, 0.0, 0.0, 0.0, 0.0, 0.0, 0.0, 0.0, 0.0, 0.0, 0.0, 0.0, 0.02, 0.0, 0.0, 0.0, 0.0, 0.0, 0.01, 0.0, 0.0, 0.0, 0.0, 0.0, 0.0, 0.0, 0.0, 0.0, 0.0, 0.0, 0.01, 0.0], "other_optical_frequencies_cm-1": [40, 52, 64, 67, 80, 86, 97, 98, 99, 121, 123, 128, 149, 150, 166, 169, 183, 189, 192, 192, 205, 252, 253, 283, 379, 381, 388, 428, 431, 435, 496, 502, 530, 548, 551, 555, 596, 661, 664, 806, 808, 830, 831, 871, 871, 1002, 1010, 1032, 1037, 1041, 1044, 1106, 1106, 1159, 1160, 1266, 1267, 1327, 1329, 1365, 1367, 1481, 1482, 1492, 1492, 1590, 1591, 1626, 1627, 1628, 1633, 3160, 3160, 3170, 3170, 3187, 3187, 3575, 3580, 3640, 3655], "highest_polar_longitudinal_frequency_cm-1": 3659}, "ground_state": {"method": "r²SCAN+rVV10", "program": "dft", "energy_above_hull_meV_per_atom": 198, "magnetic_order": "antiferromagnetic"}, "notes_on_the_results": {"notes": ["Of the 1.94 that the ions add to the mean permittivity, 0.37 comes from the vibration at 76 cm⁻¹ (kinetic energy 38% Br, 30% C and 12% N) and 0.17 from that at 55 cm⁻¹ (65% Br and 20% O). The polar vibrations' mean frequency, weighted by what each adds and taken over inverse squares, is 102 cm⁻¹.", "The lowest optical vibration's kinetic energy is 83% Br, and the highest one's 93% H.", "Where the gap without exact exchange is narrow or closed, as it is here, HSE06's electronic permittivity can be far off.", "The structure's symmetry forbids piezoelectricity.", "For comparison, the crystal was relaxed again and calculated wholly in PBEsol, with a U of 3.9 eV on Mn, without dispersion forces. Its volume there is 6.3% larger. Its gap on the k-mesh is then 1.81 eV. That gives a mean electronic permittivity of 3.16 and a static one of 5.20, with the lowest vibration at 25 cm⁻¹. That relaxation, and any run in PBEsol with phonons or Berry phases, count in this record's times, but not in its values."]}, "run_times": {"this_property": ["r²SCAN+rVV10 finite-difference Γ-point phonons with their ground state, 2 runs (54 atoms, spin-polarised): 51 min (36 k-points) and 7.0 h (144 k-points) on 16 vCPUs.", "r²SCAN+rVV10 single point with Berry-phase polarisation, 82 runs (54 atoms, 5×5×5 k-mesh, spin-polarised): 48 s to 4.5 min each on 16 vCPUs, summing to 3.1 h.", "HSE06 single point (54 atoms, 16 k-points, spin-polarised): 79 s on 16 vCPUs (AMD EPYC).", "HSE06 DFPT permittivity and Born charges with their ground state (54 atoms, 16 k-points, further k-points of its own for the field's response, spin-polarised): 18 min on 32 vCPUs (Intel Xeon).", "PBEsol+U single point (54 atoms, 24 k-points, spin-polarised): 16 s on 16 vCPUs (AMD EPYC).", "PBEsol+U relaxation, 2 runs (54 atoms, spin-polarised): 33 s (72 k-points, 2 steps) and 70 s (24 k-points, 14 steps) on 16 vCPUs (AMD EPYC).", "PBEsol+U single point with band energies, 2 runs (54 atoms, 72 k-points, spin-polarised): 38 s (bands at 10 k-points) and 1.7 min (bands at 47 k-points) on 16 vCPUs.", "PBEsol+U DFPT Γ-point phonons, permittivity and Born charges with their ground state (54 atoms, 30 k-points, further k-points of its own for the field's response, spin-polarised): 14 min on 16 vCPUs (AMD EPYC).", "Together these used 190 vCPU-hours."]}}